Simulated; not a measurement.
{"formula": "Sr6AuZn", "space_group": "I4/mmm", "property": "orbital make-up of the electronic states", "method": {"name": "r²SCAN, with Löwdin's projections of the states", "program": "our DFT code", "known_error": "In our tests on 61 crystals, our DFT code and VASP agreed within 0.05 eV on a centre and 1 point on a share nine times in ten, but another choice of orbitals often changes a share by 10 to 60% of itself, and typically moves a centre by 0.1 eV, or by 0.3 for an early metal's d and 0.7 for a metal's p."}, "notes": ["Our DFT code projects the states on free atoms' orbitals, made orthogonal by Löwdin's method, and our own script averages over energy, so counts and shares are approximate.", "A shell's centre is the mean energy of the middle 80% of its filled states, over all its element's atoms, and its marks are the means around their 10% and 90% points. Its count includes its share of the bonds, so a formally empty shell has one too.", "In our tests against measurement (in arXiv:1505.05245 and arXiv:2007.11150), r²SCAN put the d states of Zn and Cd 1.6 to 3.2 eV too high.", "Energies are from the Fermi level, and states are counted down to −12 eV, or −17 for Zn 3d. A shell may have gaps between its marks, so its centre is a mean and needn't be a level. Weight in a distant band can pull a mark far out, and the centre too.", "Densities of states are of both spins, and are converged to about 5%, except beside narrow peaks and in dips. Those at the Fermi level are averaged over about 0.1 eV, so beside a steep edge they take in its tail.", "The rest of the states lies in shells that aren't named, such as most elements' outer s, or in no orbital, as between the atoms. Most metals' empty p shells aren't projected on, so their neighbours' counts and shares take in part of that weight.", "The empty d shell of Sr is projected on for the shares, and not for the counts.", "The d shell of Sr is wide enough to take in part of the neighbours' states, so its weight at the Fermi level can be too high.", "These states are calculated without spin–orbit coupling, which would split Au 5d."], "caution": "The crystal's structure or ground state is in some doubt; see the notes after the results.", "values": {"filled_shells": {"Au 5d": {"electrons_per_atom": 9.9, "centre_eV": -4.39, "lower_mark_eV": -4.5, "upper_mark_eV": -4.2}, "Zn 3d": {"electrons_per_atom": 10.0, "centre_eV": -7.24, "lower_mark_eV": -7.3, "upper_mark_eV": -7.2}}, "states_at_the_fermi_level_per_eV_per_atom": 0.59, "mean_states_per_eV_per_atom_in_ranges_from_the_fermi_level": {"−1.5 to 0 eV": 0.67, "−0.3 to 0 eV": 0.83, "0 to 0.3 eV": 0.66, "0 to 1.5 eV": 1.06}, "shares_at_the_fermi_level_percent": {"Sr 4d": 70, "Au 5d": 1, "the rest": 29}, "states_at_the_fermi_level_per_eV_per_atom_of_its_element": {"Sr 4d": 0.54, "Au 5d": 0.054, "Zn 3d": 0.005}}, "structure": {"cell": {"a": 5.604, "c": 20.932}, "sites": [["Sr", "4e", 0, 0, 0.2513], ["Sr", "8g", 0, 0.5, 0.0871], ["Au", "2a", 0, 0, 0], ["Zn", "2b", 0, 0, 0.5]], "relaxed_in": "r²SCAN", "starting_structure": "a calculated one from the Alexandria database"}, "ground_state": {"method": "r²SCAN", "program": "our DFT code", "energy_above_hull_meV_per_atom": null, "magnetic_order": "antiferromagnetic", "kind_of_order_is_decided_in_this_method": false}, "notes_on_the_results": {"notes": ["Within 1.5 eV of the Fermi level the density of states, per eV and atom and averaged over about 0.1 eV, is highest (1.56) at +1.20 eV. Within 1.5 eV of the Fermi level it is lowest (0.40) at −1.30 eV.", "The remaining notes are on the crystal's structure and ground state.", "The magnetic order is undecided, since the lowest states are too close to rank with confidence. The spin density's absolute value adds up to 2.27 μB per formula unit, and the moments within atomic spheres, without their signs, to 0.07. Before it's relaxed, this state lies 7.7 meV per atom below the one without spin. Another pattern of the spins is too close in energy to rank, so the pattern is in doubt, and with it the bands near the Fermi level. DFT often gives a metal weak moments that the real one lacks, so this one's may not be real.", "A further run with spin–orbit coupling ended with markedly other moments than the ground state's, which may or may not be the coupling's doing.", "The energy above the hull has no value, since the competing phases weren't searched for spins that no one atom holds, which could lower them too."]}, "run_times": {"this_property": ["Our DFT code, r²SCAN single point with density of states, 2 runs (8 atoms, 7×7×7 k-mesh, 12×12×12 k-mesh for the density of states, spin-polarised): 16 to 18 min each on 4 vCPUs (Intel Xeon).", "Our DFT code, r²SCAN single point with density of states, 2 runs (8 atoms, 7×7×7 k-mesh, 12×12×12 k-mesh for the density of states, spin-polarised): 3.2 to 3.9 min each on 16 vCPUs (Intel Xeon).", "Together these used 4.2 vCPU-hours.", "Of these, the runs added for the analysis of the shells (methods run: r²SCAN) used 1.9 vCPU-hours.", "Of these, the runs added for the analysis of the Fermi level (methods run: r²SCAN) used 2.3 vCPU-hours.", "A calculation may also rest on runs that weren't added for it."]}}